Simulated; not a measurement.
{"formula": "ZrWRh6", "space_group": "P4/mmm", "property": "relaxed structure and formation energy", "method": {"name": "r²SCAN", "program": "dft", "known_error": "On alloys and other crystals with few anions or none in our tests, it missed measured formation enthalpies by 0.05 eV per atom and volumes by 1.5% on average. Its competing phases and elements may have used any of our builds. Put on one zero, their energies agreed within 0.13 meV per atom in nine of ten, but about one magnetic run in fifty ended in another state."}, "notes": ["A learned potential took the relaxation's first steps, and DFT finished it. No distortion of lower symmetry was looked for, except any that an order of spins or orbitals brings, so the crystal may be unstable against one.", "The values with spin–orbit coupling rest on a further run, with no atom moved. All the others leave it out.", "The hull is built from a list of measured and predicted phases of these elements, in the same method. Most of those were relaxed by a learned potential and then loosely by DFT, which in a few left the potential's cell as it was.", "In our tests the cohesive energies of 22 transition metals missed by 0.4 eV per atom on average, and a compound carries its elements' errors in proportion.", "The states at the Fermi level are averaged over about 0.1 eV.", "A label such as Rh1 counts that element's sites, in the structure's order.", "The formation energy is relative to ω-Zr (lower in r²SCAN than its usual form), bcc W and fcc Rh.", "Our list of phases has no other structure of this formula, so none was compared."], "values": {"formation_energy_eV_per_atom": -0.524, "energy_above_hull_meV_per_atom": 0, "cohesive_energy_eV_per_atom": 6.31, "band_gap_eV": 0.0, "states_at_fermi_level_per_eV_per_atom": 0.54, "unenhanced_sommerfeld_coefficient_mJ_per_K2_per_mol_of_atoms": 1.27, "density_g_per_cm3": 12.69, "volume_Å3_per_atom": 14.59, "magnetic_order": "none", "formation_energy_with_spin_orbit_eV_per_atom": -0.518, "band_gap_with_spin_orbit_eV": 0.0, "states_at_fermi_level_with_spin_orbit_per_eV_per_atom": 0.54, "dimensions_of_bonding": 3, "is_polar": false, "nearest_neighbours_Å": {"Rh–Rh": 2.65, "W–Rh": 2.7, "Zr–Rh": 2.75}, "neighbours": {"Zr": "12 Rh (4 at 2.75 and 8 at 2.79 Å) [cuboctahedron]", "W": "12 Rh (8 at 2.70 and 4 at 2.75 Å) [cuboctahedron]", "Rh1": "8 Rh at 2.74 Å, 2 Zr at 2.75 Å and 2 W at 2.75 Å [cuboctahedron]", "Rh2": "8 Rh (2 at 2.65, 4 at 2.74 and 2 at 2.84 Å), 2 W at 2.70 Å and 2 Zr at 2.79 Å [cuboctahedron]"}, "shortest_distances_of_other_pairs_Å": {"Zr–Zr": 3.87, "W–W": 3.87, "Zr–W": 3.88}, "lowest_mixture_of_other_formulas": [{"formula": "WRh3", "space_group": "P6_3/mmc", "share_of_atoms": 0.5, "formation_energy_eV_per_atom": -0.28, "structure_is_from": "the Materials Project"}, {"formula": "ZrRh3", "space_group": "Pm-3m", "share_of_atoms": 0.5, "formation_energy_eV_per_atom": -0.74, "structure_is_from": "the Materials Project"}], "energy_above_that_mixture_meV_per_atom": -14}, "structure": {"cell": {"a": 5.492, "c": 3.87}, "sites": [["Zr", "1a", 0, 0, 0], ["W", "1c", 0.5, 0.5, 0], ["Rh", "2f", 0, 0.5, 0], ["Rh", "4k", 0.2585, 0.2585, 0.5]], "relaxed_in": "r²SCAN", "before_relaxation": {"source": "a guess, made by putting other elements into another crystal's structure, and relaxing or resizing it with learned potentials", "space_group": "P4/mmm", "cell": {"a": 5.499, "c": 3.87}, "sites": [["Zr", "1a", 0, 0, 0], ["W", "1c", 0.5, 0.5, 0], ["Rh", "2f", 0, 0.5, 0], ["Rh", "4k", 0.2585, 0.2585, 0.5]]}}, "notes_on_the_results": {"notes": ["The relaxed crystal is itself among the listed phases, one built by analogy with a form of HfWRh₆.", "No lower state came from starting with parallel spins."]}, "run_times": {"relaxation_and_ground_state": ["The learned potential PET-MAD, first guess at the structure, which DFT may not use (8 atoms): 10 s on 4 vCPUs (AMD EPYC).", "r²SCAN single point, 5 runs (8 atoms): from 7 s (300 k-points, light settings) to 12 s (300 k-points, spin-polarised, light settings) on 4 vCPUs (AMD EPYC), summing to 48 s.", "r²SCAN relaxation (8 atoms, 320 k-points, 5 steps): 14 s on 4 vCPUs (AMD EPYC).", "r²SCAN relaxation (8 atoms, 784 k-points, 4 steps): 11 s on 16 vCPUs (AMD EPYC).", "r²SCAN single point with band energies (8 atoms, 350 k-points, bands at 194 k-points): 16 s on 4 vCPUs (AMD EPYC).", "r²SCAN single point with density of states (8 atoms, 250 k-points, 2,000-point k-mesh for the density of states): 19 s on 4 vCPUs (AMD EPYC).", "r²SCAN+SOC single point with density of states (8 atoms, 250 k-points, 2,000-point k-mesh for the density of states): 20 s on 16 vCPUs (AMD EPYC).", "Together these used 15 vCPU-minutes."]}}